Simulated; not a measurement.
{"formula": "ZnSb2O6", "space_group": "P4_2/mnm", "property": "the gap and the moments in a hybrid functional", "method": {"name": "a hybrid functional, starting from the crystal as relaxed in r²SCAN", "program": "dft", "settings": {"hybrid": "r2SCAN0"}, "run_in": "r²SCAN0", "as_run": ["The DFT code calculated the crystal as relaxed in r²SCAN, with no atom moved, in r²SCAN0, which has 25% exact exchange at every range, with the rest of exchange and correlation from r²SCAN."], "in_general": "Bands and any moments are made self-consistent in the hybrid from the ground state's magnetic order, with atoms held and without spin–orbit coupling. The less a crystal screens, the more exact exchange it needs. In our tests against 125 nonmagnetic solids' measured gaps, HSE06 was mostly nearer where PBE0 gave under 5 eV, which averaged 0.5 too wide. PBE0 was nearer above. Beyond 6.5 eV both fell short. The DFT code gives the levels and the moments, and our own scripts find the band edges among them."}, "notes": ["The DFT code calculated the crystal as relaxed in r²SCAN, with no atom moved, in r²SCAN0, which has 25% exact exchange at every range, with the rest of exchange and correlation from r²SCAN."], "values": {"band_gap_by_r²SCAN0_in_eV": 3.95}, "structure": {"cell": {"a": 4.682, "c": 9.294}, "sites": [["Zn", "2a", 0, 0, 0], ["Sb", "4e", 0, 0, 0.3322], ["O", "4f", 0.3111, 0.3111, 0], ["O", "8j", 0.3007, 0.3007, 0.3267]], "relaxed_in": "r²SCAN", "starting_structure": "a measured one from the Crystallography Open Database"}, "notes_on_the_results": {"notes": ["Band gap (r²SCAN0): 3.95 eV, direct, at Γ. r²SCAN's own gap is 1.65 eV, from a point near k = (0.43, 0, 0) to Γ, and its least direct gap is 1.67 eV. Here k is in the reciprocal axes of the conventional cell."]}, "run_times": {"this_calculation": ["r²SCAN0 single point with band energies (18 atoms, 75 k-points, bands at 6 k-points): 20 s on 16 vCPUs (AMD EPYC)."]}}